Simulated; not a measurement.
{"formula": "Tl3MnAl2Te6", "space_group": "C2/m", "property": "relaxed structure and formation energy", "method": {"name": "r²SCAN+rVV10", "program": "our DFT code"}, "notes": ["A learned potential took the relaxation's first steps, and DFT finished it. No distortion of lower symmetry was looked for, except any that an order of spins or orbitals brings, so the crystal may be unstable against one.", "The values with spin–orbit coupling rest on a further run, with no atom moved and the spins started along c. All the others leave it out. In our tests on six compounds, our DFT code and VASP differed by 0.01 eV per atom on average in the coupling's effect on the formation energy.", "The hull is built from a list of measured and predicted phases of these elements, in the same method. Most of those were relaxed by a learned potential and then loosely by DFT, which in a few left the potential's cell as it was.", "In our tests the cohesive energies of 22 transition metals missed by 0.4 eV per atom on average, and a compound carries its elements' errors in proportion.", "Without spin–orbit coupling, which lowers free atoms of Tl, Pb, Bi and Po, the cohesive energy is too high.", "The states at the Fermi level are averaged over about 0.1 eV.", "A label such as Tl1 counts that element's sites, in the structure's order.", "Our list of phases has no other structure of this formula, so none was compared.", "r²SCAN+rVV10 can give a metal moments that are too large, or that the real one lacks, and can choose the wrong order."], "structure": {"cell": {"a": 7.155, "b": 12.416, "c": 8.122, "beta": 106.88}, "sites": [["Tl", "2a", 0, 0, 0], ["Tl", "4g", 0, 0.3335, 0], ["Mn", "2d", 0, 0.5, 0.5], ["Al", "4h", 0, 0.167, 0.5], ["Te", "4i", 0.2268, 0, 0.6947], ["Te", "8j", 0.2353, 0.3303, 0.6967]], "relaxed_in": "r²SCAN+rVV10", "before_relaxation": {"source": "a calculated one from the Alexandria database", "space_group": "C2/m", "cell": {"a": 7.145, "b": 12.443, "c": 8.343, "beta": 106.56}, "sites": [["Tl", "2a", 0, 0, 0], ["Tl", "4g", 0, 0.3314, 0], ["Mn", "2d", 0, 0.5, 0.5], ["Al", "4h", 0, 0.1665, 0.5], ["Te", "4i", 0.2315, 0, 0.6903], ["Te", "8j", 0.2309, 0.3331, 0.6909]]}}, "values": {"formation_energy_eV_per_atom": -0.431, "energy_above_hull_meV_per_atom": 81, "cohesive_energy_eV_per_atom": 3.18, "band_gap_eV": 0.0, "states_at_fermi_level_per_eV_per_atom": 0.3, "unenhanced_sommerfeld_coefficient_mJ_per_K2_per_mol_of_atoms": 0.71, "density_g_per_cm3": 7.16, "volume_Å3_per_atom": 28.77, "magnetic_order": "ferromagnetic", "kind_of_order_is_decided_in_this_method": true, "net_moment_μB_per_formula_unit": 4.35, "formation_energy_with_spin_orbit_eV_per_atom": -0.403, "band_gap_with_spin_orbit_eV": 0.0, "states_at_fermi_level_with_spin_orbit_per_eV_per_atom": 0.29, "dimensions_of_bonding": 3, "is_polar": false, "nearest_neighbours_Å": {"Al–Te": 2.81, "Mn–Te": 2.85, "Tl–Te": 3.33}, "neighbours": {"Tl1": "6 Te (2 at 3.33 and 4 at 3.37 Å) [TlTe₆ octahedron, angles 75 to 105°]", "Tl2": "6 Te (2 at 3.33, 2 at 3.36 and 2 at 3.38 Å) [TlTe₆ octahedron, angles 75 to 105°]", "Mn": "6 Te (2 at 2.85 and 4 at 2.87 Å) [MnTe₆ octahedron, angles 86 to 94°]", "Al": "6 Te (2 at 2.81 and 4 at 2.82 Å) [AlTe₆ octahedron, angles 85 to 94°]", "Te1": "2 Al at 2.82 Å, 1 Mn at 2.85 Å and 3 Tl (1 at 3.33 and 2 at 3.38 Å)", "Te2": "2 Al at 2.81 and 2.82 Å, 1 Mn at 2.87 Å and 3 Tl (1 at 3.33, 1 at 3.36 and 1 at 3.37 Å)"}, "lowest_mixture_of_other_formulas": [{"formula": "TlAlTe2", "space_group": "I4/mcm", "share_of_atoms": 0.667, "formation_energy_eV_per_atom": -0.55, "structure_is_by_analogy": true}, {"formula": "TlMnTe2", "space_group": "R-3m", "share_of_atoms": 0.333, "formation_energy_eV_per_atom": -0.436, "structure_is_from": "Alexandria"}], "energy_above_that_mixture_meV_per_atom": 81}, "notes_on_the_results": {"notes": ["Through its 6 Te, each Tl shares edges with 6 Tl, 2 Mn and 4 Al, and corners with 2 Mn and 4 Al. Through its 6 Te, Mn shares edges with 6 Tl and 6 Al, and corners with 6 Tl. Through its 6 Te, Al shares edges with 6 Tl, 3 Mn and 3 Al, and corners with 6 Tl.", "The formation energy is relative to hcp Tl, antiferromagnetic δ-Mn (lower in r²SCAN+rVV10 than its usual form), fcc Al and trigonal Te."], "on_the_method": {"known_error": "On compounds with a large volume per atom in our tests, it missed measured formation enthalpies by 0.06 eV per atom and volumes by 1.7% on average. Its competing phases and elements may have used any of our builds. Put on one zero, their energies agreed within 0.13 meV per atom in nine of ten, but about one magnetic run in fifty ended in another state."}}, "run_times": {"relaxation_and_ground_state": ["The learned potential PET-OMat, first guess at the structure, which DFT may not use (12 atoms): 11 s on 4 vCPUs (AMD EPYC).", "Our DFT code, r²SCAN+rVV10 single point (12 atoms, 24 k-points, spin-polarised): 8 s on 4 vCPUs (AMD EPYC).", "Our DFT code, r²SCAN+rVV10 single point, 10 runs (spin-polarised, light settings): from 7 s (12 atoms, 128 k-points) to 38 s (24 atoms, 64 k-points) on 16 vCPUs, summing to 3.0 min.", "Our DFT code, r²SCAN+rVV10 relaxation, 4 runs (spin-polarised): from 21 s (12 atoms, 108 k-points, 7 steps) to 91 s (24 atoms, 144 k-points, 4 steps) on 16 vCPUs, summing to 3.8 min.", "Our DFT code, r²SCAN+rVV10 single point with band energies (12 atoms, 288 k-points, bands at 215 k-points, spin-polarised): 56 s on 16 vCPUs (Intel Xeon).", "Our DFT code, r²SCAN+rVV10 single point with density of states (12 atoms, 4×4×4 k-mesh, 8×8×8 k-mesh for the density of states, spin-polarised): 12 s on 16 vCPUs (AMD EPYC).", "Our DFT code, r²SCAN+rVV10+SOC single point with density of states (12 atoms, 4×4×4 k-mesh, 8×8×8 k-mesh for the density of states): 1.7 min on 16 vCPUs (Intel Xeon).", "Together these used 2.6 vCPU-hours."]}}